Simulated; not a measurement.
{"formula": "Pd4Pt7Cu", "space_group": "P-3m1", "property": "plasma frequency and Fermi velocity", "method": {"name": "r²SCAN", "program": "The DFT code and BoltzTraP2 26.3.1", "known_error": "In our tests on 28 metals, its plasma frequencies missed the measured ones by 13% in the median and were mostly too high, most of all in the magnets Fe and FeSn, at 1.7 and 2.6 times the measured."}, "notes": ["BoltzTraP2 interpolated the bands from 6389 irreducible k-points. The sums over the Fermi surface are at 300 K, without spin–orbit coupling. The plasma frequency is Drude's, unscreened. All electrons are taken to have one mean free path λ, which isn't calculated. Correlations that make electrons heavier are left out.", "These are the figures of the magnetic order that is given, and can change much with that order."], "caution": "The crystal's structure or ground state is in some doubt; see the notes after the results.", "values": {"plasma_frequency_eV": 6.55, "rms_fermi_velocity_1e5_m_per_s": 3.89, "resistivity_times_mean_free_path_1e-16_ohm_m2": 5.6, "lowest_plasma_frequency_eV": 4.77, "highest_plasma_frequency_eV": 7.28, "resistivity_times_mean_free_path_along_best_axis_1e-16_ohm_m2": 4.46, "resistivity_times_mean_free_path_along_worst_axis_1e-16_ohm_m2": 11.4, "spin_polarisation_of_current_percent": 1}, "structure": {"cell": {"a": 2.754, "c": 27.173}, "sites": [["Pd", "2d", "1/3", "2/3", 0.0842], ["Pd", "2d", "1/3", "2/3", 0.3379], ["Pt", "1a", 0, 0, 0], ["Pt", "2c", 0, 0, 0.2537], ["Pt", "2d", "1/3", "2/3", 0.5768], ["Pt", "2d", "1/3", "2/3", 0.8319], ["Cu", "1b", 0, 0, 0.5]], "relaxed_in": "r²SCAN", "starting_structure": "a calculated one from the Alexandria database"}, "ground_state": {"method": "r²SCAN", "program": "dft", "energy_above_hull_meV_per_atom": 22, "magnetic_order": "ferromagnetic", "kind_of_order_is_decided_in_this_method": false}, "notes_on_the_results": {"notes": ["The plasma frequency is 7.28 eV in the ab plane and 4.77 along c, with a root mean square of 6.55.", "The resistivity times λ is 4.46 × 10⁻¹⁶ Ω m² in the ab plane and 11.4 along c, with a harmonic mean of 5.60.", "The mean plasma frequency is 4.67 eV for the majority spin and 4.60 eV for the minority spin, which add in squares. In these sums the two spins have 0.61 and 1.01 states per eV and atom, with root-mean-square velocities of 4.51 and 3.46 × 10⁵ m/s. With one relaxation time, the current's spin polarisation is 1%, in favour of the majority spin.", "The remaining notes are on the crystal's structure and ground state.", "The magnetic order is undecided, since the lowest states are too close to rank with confidence. DFT often gives a metal weak moments that the real one lacks, so this one's may not be real.", "The moments vanish in a run with spin–orbit coupling, so the magnetic order that is given may exist only without it."]}, "run_times": {"this_property": ["r²SCAN single point with band energies, 47 runs (12 atoms, 648 k-points, spin-polarised): from 28 s (bands at 61 k-points) to 69 s (bands at 305 k-points) on 16 vCPUs (AMD EPYC), summing to 36 min.", "BoltzTraP2, band interpolation and Boltzmann transport, 5 runs (12 atoms, 57 bands): from 34 s (61 irreducible k-points) to 91 s (2,459 irreducible k-points) on 4 vCPUs (Intel Xeon), summing to 4.8 min.", "BoltzTraP2, band interpolation and Boltzmann transport (12 atoms, 57 bands, 6,389 irreducible k-points): 5.8 min on 32 vCPUs (AMD EPYC).", "Together these used 13 vCPU-hours."]}}